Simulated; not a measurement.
{"material": "amorphous Si₇₂Zn₂₈ oxide", "nominal_atomic_percent": {"O": 63.24, "Si": 26.47, "Zn": 10.29}, "how_its_cells_were_made": "The learned potential PET-MAD-S 1.6 cooled 6 melts of about 98 atoms (starting temperature 3900 to 4300 K) at 86 to 96 K/ps, with its pressure corrected to DFT's, to 45% of their starting temperature, and then to 300 K in a few ps. VASP, in r²SCAN+rVV10 without spin, then relaxed each glass's atoms and volume at 0 K. Springs kept the hot anions from pairing. So fast a quench leaves more disorder than a real glass has, and the composition may really crystallise or unmix.", "cell": "Number 6 of 6. One cell's values scatter about the glass's.", "atoms_in_the_cell": {"O": 63, "Si": 26, "Zn": 11}, "structure": {"method": "A learned potential's quench, last relaxed in r²SCAN+rVV10 by our DFT code.", "cubic_cell_side_angstrom": 10.955, "positions_angstrom": {"O": [[7.78, 8.97, 7.27], [0.25, 4.33, 7.13], [8.12, 0.39, 9.46], [6.79, 2.74, 9.5], [2.9, 4.98, 5.41], [7.92, 10.66, 2.85], [5.6, 1.83, 3.05], [6.38, 1.07, 0.54], [7.75, 0.4, 5.35], [7.05, 4.3, 4.07], [0.31, 0.76, 9.97], [6.35, 4.95, 1.65], [3.36, 9.15, 2.53], [10.22, 10.22, 7.25], [0.48, 3.38, 9.61], [3.43, 2.34, 4.67], [9.51, 8.59, 5.27], [9.53, 3.51, 5.36], [10.8, 5.86, 9.3], [2.36, 3.42, 2.55], [2.09, 9.82, 0.32], [2.18, 7.21, 10.86], [1.19, 9.9, 4.64], [9.35, 4.72, 0.94], [8.67, 2.25, 0.18], [4.35, 4.45, 3.47], [6.87, 7.49, 0.78], [2.97, 7.28, 6.97], [8.59, 9.38, 0.67], [5.93, 8.68, 5.01], [1.13, 3.5, 4.61], [0.41, 1.76, 6.55], [2.28, 2.18, 0.15], [4.06, 0.4, 1.36], [2.86, 9.94, 6.6], [2.68, 4.75, 0.34], [3.31, 7.42, 4.42], [6.85, 4.55, 7.47], [5.74, 1.99, 5.75], [6.23, 0.08, 7.56], [6.74, 9.08, 9.62], [2.75, 8.95, 8.98], [4.55, 2.95, 0.98], [9.02, 2.85, 2.75], [9.95, 6.17, 4.02], [9.97, 7.63, 7.61], [5.06, 8.72, 7.74], [10.43, 9.63, 2.51], [4.64, 10.89, 4.44], [6.56, 5.58, 10.06], [7.9, 2.2, 7.22], [8.37, 8.07, 3.02], [3.9, 5.89, 9.2], [4.49, 6.55, 0.78], [0.01, 2.56, 1.1], [5.16, 6.3, 6.03], [8.81, 7.36, 9.97], [1.67, 0.24, 2.43], [5.78, 6.57, 3.48], [10.63, 0.96, 3.81], [7.71, 6.68, 5.27], [9.03, 4.08, 8.78], [0.24, 8.51, 9.8]], "Si": [[7.46, 1.5, 10.38], [3.42, 8.77, 7.53], [9.43, 3.15, 1.22], [8.98, 7.36, 4.36], [8.83, 9.46, 2.28], [6.15, 7.14, 5.0], [2.99, 3.34, 1.02], [6.46, 9.5, 8.05], [7.72, 8.41, 10.7], [10.69, 4.38, 8.63], [5.18, 1.54, 1.5], [0.74, 2.12, 10.6], [4.81, 1.53, 4.49], [3.29, 6.08, 10.63], [0.11, 3.19, 5.92], [10.26, 7.38, 9.16], [1.82, 8.66, 10.23], [2.84, 10.36, 1.64], [6.07, 6.1, 0.56], [2.88, 3.82, 4.21], [7.61, 3.37, 8.28], [0.47, 10.57, 3.39], [5.86, 4.91, 3.21], [9.35, 8.93, 6.84], [3.49, 6.46, 5.68], [6.9, 1.12, 6.5]], "Zn": [[9.89, 0.28, 8.84], [8.72, 1.27, 3.89], [0.75, 2.33, 2.99], [4.07, 7.41, 2.64], [3.19, 9.5, 4.64], [1.02, 10.92, 6.33], [5.47, 5.61, 8.28], [9.22, 4.54, 3.6], [7.82, 4.45, 5.79], [6.54, 10.22, 4.16], [8.46, 5.33, 10.4]]}}, "density": {"method": "The volume that VASP's r²SCAN+rVV10 gave after the learned potential's quench.", "known_error": "It was 4% from the measured density (root mean square) in 45 oxide glasses and dense films.", "g_per_cm3": 3.1}, "thermal_conductivity": {"method": "Calculated by the harmonic theory of Allen and Feldman, in r²SCAN+rVV10 without spin, by our plane-wave PAW DFT code. That relaxed the cell's atoms again at its volume, to 0.003 eV/Å, and found its force constants by perturbation theory, at 500 eV and Γ. They were interpolated to 4×4×4 wavevectors, with the long-ranged forces of the Born charges. A mode's diffusivity sums its couplings to the others by the heat flux, and we gave that sum's delta function a Gaussian's standard deviation of 1.4 meV, which is four spacings of the lower half of the modes. The modes have Bose–Einstein statistics, and the structure is frozen at every temperature. Anharmonicity, the long free paths of sound waves, any electrons' heat and a film's interfaces are left out.", "known_error": "It usually reads low, and it failed its check on films. For about 55 bulk oxide glasses at room temperature, it gave a median 0.8 of the measured value, and 0.65 to 1.1 for eight in ten. About a quarter of those were measured as diffusivities, which we multiplied by our own heat capacities. For 19 oxide and nitride films the median was 0.8 too, but that range was 0.5 to 1.6, and it predicted the changes between one laboratory's films no better than assuming none. In–Zn and In–Ga–Zn oxides read 0.45 to 0.75, and no oxide of Hf or Zr could be checked. Other temperatures are nearly unchecked, and the cold values can be much lower still, as Si₃N₄'s was at 100 K.", "at_300_k_w_per_m_k": 0.818, "along_x_y_and_z_at_300_k_w_per_m_k": [0.826, 0.74, 0.889], "by_temperature_w_per_m_k": {"100 K": 0.404, "150 K": 0.561, "200 K": 0.674, "250 K": 0.756, "300 K": 0.818, "400 K": 0.904, "500 K": 0.957, "600 K": 0.992}}, "dielectric_response": {"method": "Perturbation theory in r²SCAN+rVV10 by our DFT code, on a shifted 2×2×2 mesh, with the ions' part from the harmonic modes at Γ. One soft mode can dominate that part in a cell.", "known_error": "These weren't themselves checked against measurements. In 356 oxide cells both constants were a median 2% above those of a method in VASP, whose static constant erred by about 25% against measured oxides. That one was 1.6 to 1.8 times too high for five of nine films with much La or Zr, and only 0.4 to 0.6 of the four highest measured constants, those of Nb₂O₅, SrTa₂O₆, LaLuO₃ and a bismuth borate.", "electronic_dielectric_constant": 2.56, "static_dielectric_constant": 6.32, "mean_born_charges_e": {"O": -1.7, "Si": 3.26, "Zn": 2.06}}, "run_times": ["r²SCAN+rVV10 relaxation, perturbation theory with a field and Allen–Feldman sums in our DFT code (100 atoms): 493 s on 16 vCPUs (AMD EPYC)."]}